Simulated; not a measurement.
{"film": "Ru", "face": "Ru(0001)", "precursor": "RuOF4", "co_reactants": ["N2H4"], "about": "A calculated cycle of thermal atomic layer deposition (ALD), in growth on one face of the film itself, so it says nothing of nucleation on another material. Its values are calculated, and use a measurement only where they say so. The precursor and the process may never have been tried, and volatility wasn't calculated. * marks an adsorbed species, (g) a gas and (s) a solid. Formulas show which atoms are joined, and no multiple bonds.", "caveat": "In rev-vdW-DF2's tests of this slab with Cl, CO and an adatom, a finer k-mesh than the energies' moved an energy of adsorption by up to 0.01 eV (0.5%), a wider cell (where the site was the same) by 0.01 eV (0.6%), and more held layers by 0.07 eV (3.3%), where the percentages are of those energies' mean size.", "series": ["Thermal ALD on Ru(0001) with N2H4, in which the metal's precursor changes", "Thermal ALD on Ru(0001) from RuOF4, in which the co-reactant changes", "Thermal ALD from RuOF4 and N2H4, in which the film or its face changes"], "conditions": "RuOF4 at 10 Pa for 2 s, then N2H4 at 100 Pa for 10 s, each followed by 5 s in vacuum.", "method": {"slab": "The slab was cut from the crystal at rev-vdW-DF2's lattice (a = 2.711, c = 4.276 Å), and is 6.4 Å thick, with its lowest 50% of atoms held.", "dft": "Plane-wave PAW DFT in our DFT code. Each adsorbed fragment and each step was calculated alone on a slab about 11 to 14 Å wide. Learned potentials proposed poses and paths, and rev-vdW-DF2 gave the structures and the adsorbates' harmonic vibrations. r²SCAN+rVV10, optB88-vdW and RPBE are single points on those. optB88-vdW is close kin to rev-vdW-DF2, so their agreement shows little. RPBE has no dispersion, and can leave a molecule unbound on those structures, which acts as a false barrier to its landing, so its kinetics means little for bulky precursors.", "network": "The steps were listed by rule: the loss of each ligand, the scissions of small fragments, chosen transfers of H and of ligands, and the ways to volatile products. A step outside that list may be faster. A metal complex or silane that any of our cycles doses is taken only in the pose in which it lands, even where a step makes it on the face. Some have a form that is lower by 0.2 to about 2 eV, so such a step can be far too slow.", "rates": "Harmonic transition-state theory, on the adsorbates' own modes less a saddle's lowest, with those under 50 cm⁻¹ raised to that, and ideal gases with their full entropy. There's no tunnelling, and equivalent paths count once. Diffusion and a molecule's landing in its adsorbed state are assumed to have no barrier. An atom joins or leaves a solid, with no barrier, as a bare adatom. On a flat face a lone one usually lies well above the solid, so the last ligand may leave more easily at a real step or island. A metal atom can also do so with one of the face's O, as at a kink, and in a further run with one halogen. Either can give etching, which may or may not be real. Where DFT's layers of a compound film's own elements, or of Al or Zn, gather into islands, atoms also pass straight between those and the solids, which can speed etching as well as growth, though a step's values are a lone adatom's. Other atoms first have to leave theirs.", "simulation": "Our own mean-field rate equations, with 15 sites a nm² and nothing fitted to measurements, ran from the clean face for up to 100 cycles. Residues can go on building up for thousands, so even a growth that isn't marked as still changing may later fall, or stop. By-products never return, one with a metal, Si or B but no C or H leaves no faster than its vapour pressure in that functional allows (where it isn't also a reactant, and the calculated solids and 100 Pa of O2 can make it up; RPBE's is often many powers of ten above the others', and can give false etching), and the face keeps its structure. In a cycle, residues stay on top and block the face, and a solid that their chemical potentials favour is only noted. The precursor was also run by itself, on the steps that all its cycles on this face share, and once more with its metal's carbides, nitrides, oxides and phosphides free to grow and one atomic layer of the film within reach. Any carbon of its own can also become graphite, with no barrier, in a third such run, and in no other. In those three its own O, and its N except on a nitride, are crowded as its other fragments are. No other solid has a surface of its own, so the model can miss the growth of an oxide that ends a real window. The cycles ended sooner only where they repeated exactly, or were very slow to integrate. Any others are marked as still changing if their deposit varied by over 5% plus 0.005 atoms a nm² in the last 30, unless they swing. A swing's mean can depend on the time steps. Bare foreign adatoms that are under 1e-20 a site name no solid, unless the face also holds islands of them, or bare carbon chains. A gas whose solids weren't calculated is assumed to have another halide's vapour pressure: RuF3 takes RhF3's, RuF4 takes RhF4's, RuOF3 takes MoOF3's, RuOF2 takes MoOF2's and RuOF takes MoOF's. In rev-vdW-DF2 at 300 °C, 37 pairs of one metal's like chlorides, bromides and iodides, of which at least one was under 100 Pa, differed by a mean 0.8 powers of ten (6% of the free energy of vaporisation), and Mo's and Rh's fluorides by up to 4.", "crowding": "A fragment's binding weakens as in DFT's layers of it, or of one with the same two or more atoms other than H, and steeply beyond the densest, which a small cell can make too sharp for a large ligand. Any other, and NH3, is raised by the layer's spreading pressure times its van der Waals footprint, and if it's volatile by at most its binding. Any attraction in DFT's layers is left out, unless single atoms gather into islands. A gas with a calculated vapour pressure counts as volatile above 1e-4 Pa, a sharp switch that can itself start or stop the growth. Only this cycle's own layers lend their curves, so another cycle on this face may crowd the same fragment differently. A molecule that may lie on top of the layer takes almost no room, so one that evaporates slowly can pile up past a layer. A metal complex's saddle is raised as its reactants are, and any other by the mean of its two sides. There are no hydrogen bonds between unlike species, so NH3 and H2O are hindered too much. In 5678 of our rev-vdW-DF2 calculations of a fragment or a saddle in a layer of another, made after this rule was chosen, the mean rise was 0.52 eV, and 0.80 eV by this rule, whose mean error was 0.50 eV (77% of the rises' mean size). 40% of those layers were of O, CO, Cl or F, and 75% on pure metals. A full layer can jam, since a step's products need their whole size in it, which can give a false lack of growth. Growth can be very sensitive to those sizes: making one residue 7% smaller cut one cycle's a hundredfold, and giving fragments that differ only in H their own sizes, in place of one, moved some onsets by over 200 K, in several functionals alike. The model also assumes that H crowds only H, that bare metal atoms crowd only each other, that a co-reactant's own O, N, halogen, Si, B, Al or Zn species crowd only each other (but for O beside a halide or oxide precursor), and that all the rest crowd each other. In DFT's layers those groups do crowd each other. The assumption stands in for a real layer's defects and for reactions on top of it, so the groups' amounts can add up to more than a real face holds. One further run has a single group."}, "checks_against_measurements": ["This model missed our pass mark against published processes (70% of each outcome right, and temperatures within 50 K, better than guessing their median and 75% in order). So did an earlier version, whose cases guided its changes. It ran at its own doses, on flat faces, and is fitted to no case, but wasn't built blind to any. Growth counted, self-limited or not, at any temperature that the paper tried, unless one foreign solid stayed favoured. The figures are rev-vdW-DF2's. Its new cases are too few for a pass. Of 6 processes that grew the metal, it grew it in 3, but all of those are just old cases with one more dose. In 6 that grew an oxide or a nitride, it grew no metal, but nothing else either. For 7 precursors, its temperatures of decomposition were a mean 219 K from the published ones (42% of the absolute temperature; +162 K with its sign), or 120 K (23%; +40 K) if their carbon can become graphite, against 85 K for guessing their median. Many of the published ones are only upper bounds, and one is disputed. On the old cases, which are no test of the changes, it grew the metal in 19 of the 24 that did (RPBE in 4, and rev-vdW-DF2 in 2 if every adsorbate crowds every other), and wrongly in 3 of the 11 that didn't. It was off by 78 K (16%; +58 K) in 18 lowest reported temperatures of growth, against 47 K for guessing, and by 267 K (50%; +255 K) in 8 of decomposition, or 126 K (24%; +37 K) with graphite, against 86 K. Temperatures outside 50 to 650 °C count as those ends, and without graphite 9 of the 15 precursors didn't decompose below 650 °C. Most of the processes that grew the metal burn the ligands of Ru, Rh or Ir, and none confirms the model's growth from a chloride, or of a silicide or an aluminide.", "Against the tabulated enthalpies of 26 whole reactions of 12 precursors (halides, carbonyls and RuO₄), for each molecule of precursor, the mean absolute error was 1.57 eV (47% of the mean size) in rev-vdW-DF2, 1.59 (47%) in r²SCAN+rVV10, 1.94 (57%) in optB88-vdW and 1.76 (52%) in RPBE. Every one was too far uphill in every method, so the methods' spread doesn't show this error. VASP repeated three of them in all but RPBE, and was a further 0.05 to 0.36 eV uphill (2% to 13% of the error). In rev-vdW-DF2, 93 differences between them of over 0.3 eV (5.1 on average) were 15% off, and 95% had the right sign. So rev-vdW-DF2 missed our pass mark (0.5 eV and 15%). For 3 that burn two precursors' ligands, the mean absolute error was 5.53 eV (8.9% of the mean size) in rev-vdW-DF2, 4.46 (7.1%) in r²SCAN+rVV10, 5.67 (9.1%) in optB88-vdW and 4.88 (7.8%) in RPBE. So rev-vdW-DF2 missed our pass mark (the same).", "Against 15 barriers of small molecules on Ru, Rh, Ir and NiAl, derived from measurements (three are those of functionals that match molecular beams, one of them RPBE), the mean absolute error was 0.41 eV (46% of the mean size) in rev-vdW-DF2, 0.50 (55%) in r²SCAN+rVV10, 0.35 (39%) in optB88-vdW and 0.16 (18%) in RPBE. On average rev-vdW-DF2 put the 7 from the gas 0.56 eV (77%) too low, the 5 splittings on the surface 0.29 eV (31%) too low and the 3 recombinations 0.28 eV (22%) too high. In rev-vdW-DF2, 29 differences between them of over 0.2 eV (0.87 on average) were 58% off, and 86% had the right sign. So rev-vdW-DF2 missed our pass mark (0.2 eV and 25%, with differences under 50% off and 85% right in sign). RPBE met it. Trends between faces are barely tested. No measured case had a halogen, a precursor or a large ligand, or was on Mo or a silicide.", "Against 9 binding energies of H, O and small molecules on Ru, Rh and Ir, derived from measurements, the mean absolute error was 0.33 eV (29% of the mean size) in rev-vdW-DF2, 0.49 (43%) in r²SCAN+rVV10, 0.33 (29%) in optB88-vdW and 0.29 (25%) in RPBE. In rev-vdW-DF2, all of them were too strong. RPBE's error is mostly that of NH₃ and two alkanes, which it binds too weakly or not at all. In rev-vdW-DF2, 7 differences between them of over 0.2 eV (0.61 on average) were 25% off, and 100% had the right sign. So rev-vdW-DF2 missed our pass mark (0.2 eV and 25%, with differences under 50% off and 85% right in sign). Trends between faces are barely tested. No measured case had a halogen, a precursor or a large ligand, or was on Mo or a compound."], "this_network": {"fragments": 35, "steps": {"with a saddle": 56, "with no saddle on their lowest proposed path": 1, "dropped, since a fragment of theirs falls apart by itself": 1, "left out for want of a value": 1}, "layers": 9, "left_out": ["RuOF4* + H* → RuOF3* + HF*"]}, "how_steps_are_given": "All are for the bare face, and count from reactants that lie apart, so crowding changes them. A rate is the constant times each reactant's coverage, and a landing's is for one site at its dose's pressure. The bonds and the prefactor are rev-vdW-DF2's, and the prefactor goes with the electronic barrier at 300 °C. The lists of fastest steps rank only scissions, chosen transfers and desorption, and not additions or most other reverse steps, which may be faster.", "cycle": {"simulation": "rev-vdW-DF2's at 375 °C", "outcome": "self-limited growth", "its last cycle's balance for each Ru atom, to two figures, without traces but with side reactions, which an endless supply of gas can make huge": "26 RuOF4(g) + 650 N2H4(g) → Ru(s) + 22 RuF4(g) + 2.8 RuOF3(g) + 180 NHNH(g) + 1100 H2(g) + 460 N2(g) + 0.067 O2(g) + 23 H2O(g) + 6.8 HF(g)", "doubt": "On a real face they may stay, or react in another way.", "route": "One closed route along that cycle's net flows, for one unit of Ru. Others run beside it, so its net reaction needn't be the balance.", "net": {"reaction": "RuOF4(g) + 2 N2H4(g) → Ru(s) + NHNH(g) + N2(g) + H2O(g) + 4 HF(g)", "electronic energy, and free energy at 200, 300 and 400 °C with each gas at 1 bar, in eV": {"rev-vdW-DF2": [-3.59, -6.57, -7.12, -7.68], "r²SCAN+rVV10": [-3.4, -6.39, -6.94, -7.5], "optB88-vdW": [-3.41, -6.4, -6.95, -7.5], "RPBE": [-3.75, -6.74, -7.29, -7.84]}, "agreement": "The functionals agree on the sign at 300 °C, where they differ by up to 0.35 eV, or 5% of its mean size.", "by_other_methods": {"about": "Enthalpy at 298 K, partly from measurement. The gases and the solid's free atoms are in each method, in Gaussians, with rev-vdW-DF2's vibrations. It has no spin–orbit coupling, whose lowering of a heavy atom would put deposition further downhill. No rate or simulation uses it. Against the tabulated enthalpies of 12 reductions of gaseous halides and oxides by H₂, the mean absolute error was 0.46 eV (20% of the mean size) in ωB97M-V, 0.55 (23%) in ωB97M(2) and 0.35 (15%) in CCSD(T). So ωB97M-V missed our pass mark (0.5 eV and 15%). On the 26 reactions by which the slabs' methods were checked, the mean absolute error was 0.72 eV (21% of the mean size) in ωB97M-V, 0.85 (25%) in ωB97M(2) and 0.32 (9.4%) in CCSD(T). On the 3 that burn ligands, the mean absolute error was 1.68 eV (2.7% of the mean size) in ωB97M-V, 1.68 (2.7%) in ωB97M(2) and 0.32 (2.1%) in CCSD(T) (on the 1 that gave a value). No scored case had Rh or Ir.", "enthalpy_at_25_°C_eV": {"CCSD(T)": -6.42, "ωB97M-V": -6.17, "ωB97M(2)": -5.49}}}, "doses": [{"dose": "RuOF4", "sum": "RuOF4(g) → Ru(s) + 4 F* + O*", "steps": [{"step": "RuOF4(g) → RuOF4*", "rev-vdW-DF2": [-4.61, 0.0, 3.8, 3.7, 3.7], "r²SCAN+rVV10": [-5.4, 0.0, 3.8, 3.7, 3.7], "optB88-vdW": [-4.69, 0.0, 3.8, 3.7, 3.7], "RPBE": [-2.98, 0.0, 3.8, 3.7, 3.7]}, {"step": "RuOF4* → RuF4* + O*", "rev-vdW-DF2": [-0.75, 0.06, 12.2, 12.3, 12.3], "r²SCAN+rVV10": [-0.9, 0.02, 12.5, 12.6, 12.6], "optB88-vdW": [-0.83, 0.05, 12.3, 12.4, 12.4], "RPBE": [-0.64, 0.04, 12.3, 12.4, 12.5], "bonds_at_the_saddle": "Ru–O 2.46 Å", "log10_prefactor": 12.8}, {"step": "RuF4* → RuF3* + F*", "rev-vdW-DF2": [-0.51, 0.17, 10.8, 11.1, 11.4], "r²SCAN+rVV10": [-0.37, 0.31, 9.4, 9.9, 10.3], "optB88-vdW": [-0.41, 0.25, 10.0, 10.4, 10.8], "RPBE": [-0.64, 0.02, 12.4, 12.4, 12.5], "bonds_at_the_saddle": "Ru–F 2.14 Å", "log10_prefactor": 12.6}, {"step": "RuF3* → RuF2* + F*", "rev-vdW-DF2": [0.01, 0.43, 8.9, 9.7, 10.3], "r²SCAN+rVV10": [0.03, 0.49, 8.4, 9.3, 9.9], "optB88-vdW": [0.03, 0.44, 8.9, 9.7, 10.2], "RPBE": [-0.04, 0.34, 10.0, 10.6, 11.0], "bonds_at_the_saddle": "Ru–F 2.99 Å", "log10_prefactor": 13.6}, {"step": "RuF2* → RuF* + F*", "rev-vdW-DF2": [-0.41, 0.16, 11.4, 11.7, 11.9], "r²SCAN+rVV10": [-0.42, 0.18, 11.1, 11.5, 11.7], "optB88-vdW": [-0.41, 0.15, 11.5, 11.7, 11.9], "RPBE": [-0.38, 0.15, 11.5, 11.8, 12.0], "bonds_at_the_saddle": "Ru–F 2.54 Å", "log10_prefactor": 13.1}, {"step": "RuF* + O* → RuOF*", "rev-vdW-DF2": [0.8, 1.05, 1.9, 3.9, 5.2], "r²SCAN+rVV10": [0.9, 1.17, 0.6, 2.8, 4.3], "optB88-vdW": [0.78, 1.04, 2.0, 3.9, 5.3], "RPBE": [0.69, 1.01, 2.3, 4.2, 5.5], "bonds_at_the_saddle": "Ru–O 2.31 Å", "log10_prefactor": 13.1}, {"step": "RuOF* → RuO* + F*", "rev-vdW-DF2": [0.42, 0.83, 4.0, 5.5, 6.6], "r²SCAN+rVV10": [0.41, 0.77, 4.6, 6.0, 7.0], "optB88-vdW": [0.41, 0.82, 4.1, 5.6, 6.7], "RPBE": [0.38, 0.98, 2.4, 4.2, 5.5], "bonds_at_the_saddle": "Ru–F 3.05 Å", "log10_prefactor": 12.8}, {"step": "RuO* → Ru(s) + O*, as at a kink, with no saddle by assumption", "reaction_energy_eV": {"rev-vdW-DF2": -1.85, "r²SCAN+rVV10": -2.03, "optB88-vdW": -1.77, "RPBE": -1.39}}]}, {"dose": "N2H4", "sum": "2 N2H4(g) + 4 F* + O* → NHNH(g) + N2(g) + H2O(g) + 4 HF(g)", "steps": [{"step": "N2H4(g) → N2H4*", "times": "2", "rev-vdW-DF2": [-1.74, 0.0, 5.2, 5.1, 5.1], "r²SCAN+rVV10": [-1.91, 0.0, 5.2, 5.1, 5.1], "optB88-vdW": [-1.68, 0.0, 5.2, 5.1, 5.1], "RPBE": [-0.78, 0.0, 5.2, 5.1, 5.1]}, {"step": "N2H4* + O* → NH2NH* + OH*", "times": "2", "rev-vdW-DF2": [-0.01, 0.58, 7.9, 8.7, 9.3], "r²SCAN+rVV10": [0.0, 0.66, 7.0, 8.0, 8.7], "optB88-vdW": [0.01, 0.59, 7.8, 8.6, 9.2], "RPBE": [0.06, 0.56, 8.1, 8.9, 9.4], "bonds_at_the_saddle": "N–H 1.37 Å, H–O 1.17 Å", "log10_prefactor": 13.8}, {"step": "NH2NH* → NHNH* + H*", "times": "2", "rev-vdW-DF2": [-0.03, 1.23, 3.0, 4.9, 6.3], "r²SCAN+rVV10": [-0.07, 1.34, 1.8, 3.9, 5.4], "optB88-vdW": [0.04, 1.27, 2.6, 4.6, 6.0], "RPBE": [0.05, 1.29, 2.4, 4.4, 5.8], "bonds_at_the_saddle": "N–H 1.52 Å", "log10_prefactor": 15.7}, {"step": "NHNH* → NHN* + H*", "rev-vdW-DF2": [-0.15, 1.04, 4.1, 5.7, 6.9], "r²SCAN+rVV10": [-0.22, 1.08, 3.6, 5.4, 6.6], "optB88-vdW": [-0.13, 1.08, 3.7, 5.4, 6.6], "RPBE": [-0.17, 1.03, 4.1, 5.8, 6.9], "bonds_at_the_saddle": "N–H 1.46 Å", "log10_prefactor": 14.8}, {"step": "NHNH* → NHNH(g)", "rev-vdW-DF2": [2.61, 2.61, -9.6, -5.0, -1.7], "r²SCAN+rVV10": [2.87, 2.87, -12.4, -7.2, -3.6], "optB88-vdW": [2.5, 2.5, -8.4, -4.0, -0.8], "RPBE": [1.64, 1.64, 0.7, 3.6, 5.6], "log10_prefactor": 18.0}, {"step": "NHN* → N2* + H*", "rev-vdW-DF2": [-0.78, 0.92, 5.7, 7.1, 8.1], "r²SCAN+rVV10": [-0.8, 0.98, 4.9, 6.5, 7.6], "optB88-vdW": [-0.84, 0.93, 5.5, 6.9, 8.0], "RPBE": [-1.08, 0.95, 5.3, 6.8, 7.8], "bonds_at_the_saddle": "N–H 1.45 Å", "log10_prefactor": 15.1}, {"step": "N2* → N2(g)", "rev-vdW-DF2": [0.74, 0.74, 8.0, 9.2, 10.1], "r²SCAN+rVV10": [0.84, 0.84, 7.0, 8.4, 9.3], "optB88-vdW": [0.73, 0.73, 8.1, 9.3, 10.2], "RPBE": [0.31, 0.31, 12.6, 13.0, 13.1], "log10_prefactor": 15.8}, {"step": "2 OH* → H2O* + O*", "rev-vdW-DF2": [-0.2, 0.33, 9.9, 10.3, 10.6], "r²SCAN+rVV10": [-0.18, 0.43, 8.9, 9.5, 10.0], "optB88-vdW": [-0.21, 0.33, 9.9, 10.4, 10.7], "RPBE": [-0.39, 0.18, 11.5, 11.7, 11.8], "bonds_at_the_saddle": "O–H 1.30 Å, H–O 1.16 Å", "log10_prefactor": 13.3}, {"step": "H2O* → H2O(g)", "rev-vdW-DF2": [0.61, 0.61, 9.0, 9.9, 10.6], "r²SCAN+rVV10": [0.74, 0.74, 7.6, 8.8, 9.6], "optB88-vdW": [0.61, 0.61, 9.0, 10.0, 10.6], "RPBE": [0.17, 0.17, 13.0, 13.1, 13.1], "log10_prefactor": 15.3}, {"step": "F* + H* → HF*", "times": "4", "rev-vdW-DF2": [0.79, 1.14, 1.8, 3.9, 5.3], "r²SCAN+rVV10": [0.95, 1.31, 0.1, 2.4, 4.1], "optB88-vdW": [0.78, 1.16, 1.6, 3.7, 5.2], "RPBE": [0.57, 1.05, 2.9, 4.7, 6.1], "bonds_at_the_saddle": "F–H 1.29 Å", "log10_prefactor": 13.9}, {"step": "HF* → HF(g)", "times": "4", "rev-vdW-DF2": [0.22, 0.22, 11.9, 12.2, 12.3], "r²SCAN+rVV10": [0.33, 0.33, 10.7, 11.2, 11.5], "optB88-vdW": [0.23, 0.23, 11.7, 12.0, 12.2], "RPBE": [-0.04, 0.0, 13.0, 13.1, 13.1], "log10_prefactor": 14.1}]}]}, "competing_reactions": {"fastest_steps_of_each_reactant_and_ligand": {"RuOF4*": [{"step": "RuOF4* → RuF4* + O*", "values": "as above"}, {"step": "RuOF4* → RuOF3* + F*", "rev-vdW-DF2": [-0.41, 0.25, 10.8, 11.2, 11.5], "r²SCAN+rVV10": [-0.43, 0.31, 10.1, 10.7, 11.1], "optB88-vdW": [-0.43, 0.24, 10.8, 11.3, 11.6], "RPBE": [-0.56, 0.14, 11.9, 12.2, 12.4], "bonds_at_the_saddle": "Ru–F 2.35 Å", "log10_prefactor": 13.4}, {"step": "RuOF4* → RuOF4(g)", "rev-vdW-DF2": [4.61, 4.61, -31.1, -22.7, -16.8], "r²SCAN+rVV10": [5.4, 5.4, -39.6, -29.7, -22.7], "optB88-vdW": [4.69, 4.69, -32.0, -23.4, -17.4], "RPBE": [2.98, 2.98, -13.8, -8.4, -4.6], "log10_prefactor": 17.8}], "N2H4*": [{"step": "N2H4* → 2 NH2*", "rev-vdW-DF2": [-1.65, 0.31, 10.5, 11.0, 11.3], "r²SCAN+rVV10": [-1.76, 0.4, 9.5, 10.2, 10.6], "optB88-vdW": [-1.67, 0.26, 11.0, 11.4, 11.7], "RPBE": [-1.59, 0.29, 10.7, 11.1, 11.4], "bonds_at_the_saddle": "N–N 1.89 Å", "log10_prefactor": 13.7}, {"step": "N2H4* + F* → NH2NH* + HF*", "rev-vdW-DF2": [0.05, 0.41, 9.5, 10.2, 10.6], "r²SCAN+rVV10": [0.14, 0.55, 7.9, 8.9, 9.5], "optB88-vdW": [0.1, 0.41, 9.4, 10.1, 10.6], "RPBE": [-0.04, 0.19, 11.8, 12.0, 12.2], "bonds_at_the_saddle": "N–H 1.68 Å, H–F 0.98 Å", "log10_prefactor": 13.7}, {"step": "N2H4* + O* → NH2NH* + OH*", "values": "as above"}, {"step": "N2H4* → N2H4(g)", "rev-vdW-DF2": [1.74, 1.74, -0.6, 2.4, 4.5], "r²SCAN+rVV10": [1.91, 1.91, -2.5, 0.9, 3.2], "optB88-vdW": [1.68, 1.68, 0.0, 2.9, 5.0], "RPBE": [0.78, 0.78, 9.5, 10.8, 11.7], "log10_prefactor": 17.7}]}, "the_precursor_alone": {"gases_given_off_less_taken_up_per_nm2": {"RuOF4(g)": -13, "RuF4(g)": 11, "RuOF3(g)": 1.0, "O2(g)": 0.063}, "left_on_each_nm2": {"O*": 12, "F*": 4.1}, "doubt": "On a real face they may stay, or react in another way.", "one_of_its_routes": "RuOF4(g) → RuF4(g) + O*", "steps": [{"step": "RuOF4(g) → RuOF4*", "values": "as above"}, {"step": "RuOF4* → RuF4* + O*", "values": "as above"}, {"step": "RuF4* → RuF4(g)", "rev-vdW-DF2": [4.07, 4.07, -24.4, -17.0, -11.8], "r²SCAN+rVV10": [4.28, 4.28, -26.6, -18.8, -13.4], "optB88-vdW": [4.19, 4.19, -25.6, -18.0, -12.7], "RPBE": [2.42, 2.42, -6.8, -2.5, 0.6], "log10_prefactor": 18.8}]}, "by_thermodynamics": {"about": "Each reactant's most favourable overall reaction by itself or with the film, whatever its rate, among the calculated solids and this network's gases, by rev-vdW-DF2's free energy at 300 °C.", "RuOF4": {"reaction": "1/2 Ru(s) + RuOF4(g) → 1/2 RuO2(s) + RuF4(g)", "electronic energy, and free energy at 200, 300 and 400 °C with each gas at 1 bar, in eV": {"rev-vdW-DF2": [0.01, -0.09, -0.11, -0.13], "r²SCAN+rVV10": [-0.68, -0.78, -0.8, -0.82], "optB88-vdW": [-0.16, -0.26, -0.28, -0.3], "RPBE": [0.09, -0.01, -0.03, -0.05]}, "agreement": "The functionals agree on the sign at 300 °C, where they differ by up to 0.77 eV, or 252% of its mean size."}, "N2H4": {"reaction": "N2H4(g) → 2 H2(g) + N2(g)", "electronic energy, and free energy at 200, 300 and 400 °C with each gas at 1 bar, in eV": {"rev-vdW-DF2": [-0.21, -1.88, -2.13, -2.38], "r²SCAN+rVV10": [-0.06, -1.73, -1.98, -2.23], "optB88-vdW": [-0.34, -2.0, -2.25, -2.51], "RPBE": [-0.4, -2.07, -2.32, -2.57]}, "agreement": "The functionals agree on the sign at 300 °C, where they differ by up to 0.34 eV, or 16% of its mean size."}}, "decomposition_in_the_gas": {"method": "Single points in Gaussian bases in our DFT code, on PBE0-D3(BJ) structures, for the single steps that a search with the learned potential OrbMol-v2 found likeliest. Saddles have transition-state theory's rates, and bonds that break without one a ceiling, from rejoining at every collision. The rates are for 10 Pa of the vapour in 100 Pa of N2, and are forward ones alone, so less is lost where the products rejoin. Surfaces, chains and routes of several steps aren't counted, and can be far faster. Against 5 measured rates of silanes' and aluminium alkyls' eliminations at high pressure, the rates were off by a mean factor of 18.1 in ωB97M-V, 19.8 in PBE0-D3(BJ) and 86.0 in r²SCAN-D4. As free-energy barriers, in ωB97M-V, 8 differences between them of over 0.2 eV (0.68 on average) were 29% off, and 100% had the right sign. So ωB97M-V missed our pass mark (tenfold, with differences under 50% off and 85% right in sign). No transition metal's rate was checked, nor the slowing at low pressure. These rates aren't in the simulation.", "RuOF4": {"fastest_at_400_°C": "RuOF4 → RuOF3 + F", "log10 of a ceiling on the calculated channels' forward rate per second at 200, 300 and 400 °C": {"ωB97M-V": [-12.8, -8.1, -4.8], "PBE0-D3(BJ)": [-13.3, -8.5, -5.2], "r²SCAN-D4": [-17.9, -12.1, -8.2], "ωB97M(2)": [-15.1, -9.9, -6.4], "CCSD(T)": [-14.0, -9.0, -5.7]}}, "N2H4": {"fastest_at_400_°C": "N2H4 → 2 NH2", "doubts": ["The total lacks N2H4 → NHNH + H2, which has no rate but may be faster."], "log10 of a ceiling on the calculated channels' forward rate per second at 200, 300 and 400 °C": {"ωB97M-V": [-16.7, -11.6, -8.0], "PBE0-D3(BJ)": [-16.1, -11.1, -7.6], "r²SCAN-D4": [-13.5, -9.0, -5.9], "ωB97M(2)": [-16.8, -11.7, -8.1], "CCSD(T)": [-15.6, -10.7, -7.3]}}}}, "simulated_growth": {"about": "Simulated every 25 °C. Growth is the metal's atoms a nm² in the last cycle, and counts from 0.15. That deposit may then still be changing, by tenfold or more. What one reactant deposits otherwise is named at about that share, and etching is a net loss of the metal. Such rates assume an endless supply of gas. Self-limited growth needn't be saturated, since the cycle may clear the residues that stop a reactant by itself. A window is where growth is self-limited, the metal's share of the deposit is within 9 at.% of the film's, the precursor doesn't go on depositing with its residues, and no foreign solid is named. One is named only if it's favoured at the end of every dose (in unlimited growth, of the precursor's), among the elements and the incomplete set of compounds, nearly all binary, that were calculated. The face also has to hold over one atom a nm² of each of its foreign elements, even if only in whole ligands, so a solid may be favoured within a window too. Of several, the one that gains most for each of its atoms is named, though another may be more stable. Where the cycles swing, and no solid passes that test in all of them, one that passes it in over half of them is named. All four functionals put every checked deposition from a halide, a carbonyl or RuO4 too far uphill, by about half of its enthalpy's mean size, so a lack of growth, or etching, may be false even where they agree.", "doubt": "That rate is an upper bound, and the pressure can be several powers of ten off, so any etching, onset or end of growth there is unsure. Such swings need the model's uniform layer, and may not be real. Whether rev-vdW-DF2 has a window rests on which adsorbates are assumed to crowd each other.", "rev-vdW-DF2": {"outcomes": {"50 to 75 °C": "no growth of Ru", "100 to 150 °C": "no growth of Ru, with solid RuO2 favoured", "175 to 325 °C": "no growth of Ru", "350 to 650 °C": "self-limited growth"}, "°C": [100, 150, 250, 300], "Ru in a cycle": [0.026, 0, 0, 0], "Ru from the precursor alone": [0, 0, 0, 0, 0, 0, 0], "still_changing_in_the_last_cycle": "100 °C", "earlier_cycles_that_did_grow_where_the_last_doesn't,_if_ten_or_more": {"100 °C": 12}, "at_325_°C_where_the_cycles_give_no_growth": {"left_on_each_nm2": {"N*": 7.8, "O*": 3.9}, "most_limiting_step": "RuOF* → RuO* + F*, in the dose and purge of RuOF4. Its barrier on the bare face is 0.83 eV. Made ten times faster both ways, it raises the growth a few cycles later from 0.11 to 0.41, the most of 28 tried that pile up no residue."}}, "r²SCAN+rVV10": {"outcomes": {"50 to 100 °C": "no growth of Ru", "125 to 150 °C": "no growth of Ru, with solid RuO2 favoured", "175 °C": "no growth of Ru", "200 °C": "self-limited growth", "225 to 325 °C": "no growth of Ru", "350 to 650 °C": "self-limited growth"}, "°C": [100, 150, 250, 300], "Ru in a cycle": [0, 0.0061, 1.1, 0], "Ru from the precursor alone": [0, 0, 0, 0, 0, 0, 0], "still_changing_in_the_last_cycle": "150 °C", "earlier_cycles_that_did_grow_where_the_last_doesn't,_if_ten_or_more": {"175 °C": 11}, "where_the_layer_swings_from_cycle_to_cycle_so_that_the_last_ones'_mean_is_given": "200 °C", "at_175_°C_where_the_cycles_give_no_growth": {"left_on_each_nm2": {"O*": 14, "NH*": 10, "N*": 1.9, "H*": 1.2}, "most_limiting_step": "RuOF3* → RuOF3(g), in the dose and purge of RuOF4. Its barrier on the bare face is 5.13 eV. Made ten times faster both ways, it raises the growth a few cycles later from 0.024 to 0.062, the most of 15 tried that pile up no residue. The gas's vapour pressure may be what limits it."}}, "optB88-vdW": {"outcomes": {"50 to 75 °C": "no growth of Ru", "100 to 150 °C": "no growth of Ru, with solid RuO2 favoured", "175 °C": "self-limited growth", "200 to 325 °C": "no growth of Ru", "350 to 650 °C": "self-limited growth"}, "°C": [100, 150, 250, 300], "Ru in a cycle": [0, 0.14, 0], "Ru from the precursor alone": [0, 0, 0, 0, 0, 0, 0], "earlier_cycles_that_did_grow_where_the_last_doesn't,_if_ten_or_more": {"150 °C": 30}, "at_150_°C_where_the_cycles_give_no_growth": {"left_on_each_nm2": {"O*": 13, "N*": 6.7, "NH*": 4.7}, "most_limiting_step": "N2H4* + O* → NH2NH* + OH*, in the dose and purge of N2H4. Its barrier on the bare face is 0.59 eV. Made ten times faster both ways, it raises the growth a few cycles later from 0.14 to 0.36, the most of 21 tried that pile up no residue."}}, "RPBE": {"outcomes": {"50 to 225 °C": "no growth of Ru, with solid RuO2 favoured", "250 to 325 °C": "no growth of Ru", "350 to 650 °C": "etching"}, "°C": [100, 150, 250, 300], "Ru in a cycle": [0, 0, 0, -0.0088, -0.076, -1.2, -1.6], "Ru from the precursor alone": [0, 0, 0, 0, 0, -0.017, -1.6], "at_325_°C_where_the_cycles_give_no_growth": {"left_on_each_nm2": {"O*": 9.3, "N*": 7.2}}}, "rev-vdW-DF2, if every adsorbate crowds every other": {"50 to 75 °C": "no growth of Ru, with solid RuO2 favoured", "100 °C": "no growth of Ru", "125 to 300 °C": "no growth of Ru, with solid RuO2 favoured", "325 to 425 °C": "no growth of Ru", "450 to 625 °C": "self-limited growth", "650 °C": "no growth of Ru"}, "rev-vdW-DF2, if a metal atom can join or leave the film with one halogen, as at a kink": {"50 to 150 °C": "no growth of Ru, with solid RuO2 favoured", "175 °C": "no growth of Ru", "200 to 475 °C": "self-limited growth", "500 to 650 °C": "etching"}}, "one_simulated_cycle": {"about": "Only the largest amounts are given.", "doses": [{"dose": "RuOF4", "gases_given_off_less_taken_up": {"RuOF4(g)": -10, "RuF4(g)": 8.7, "RuOF3(g)": 1.1, "N2(g)": 0.13, "O2(g)": 0.026}, "left_after_its_purge": {"O*": 13, "N*": 7.1, "F*": 2.7}}, {"dose": "N2H4", "gases_given_off_less_taken_up": {"H2(g)": 420, "N2H4(g)": -250, "N2(g)": 180, "NHNH(g)": 72, "H2O(g)": 9.1, "HF(g)": 2.7}, "left_after_its_purge": {"N*": 7.3, "O*": 3.9}}]}, "simulated_window_up_to_400_°C": {"RPBE": "none", "rev-vdW-DF2, if every adsorbate crowds every other": "none", "rev-vdW-DF2, if a metal atom can join or leave the film with one halogen, as at a kink": "200 to 400 °C", "caveat": "Within rev-vdW-DF2's window, a long dose of the precursor by itself favours solid RuO2. It might go on decomposing on that solid, which the model can't show, so a real window may end far lower.", "solids_within_a_cycle": "The model keeps such atoms on top, for another dose to remove, so a real film may be less pure, or that solid."}}